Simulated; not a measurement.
{"formula": "MoRu3", "space_group": "P-6m2", "property": "orbital make-up of the electronic states", "method": {"name": "r²SCAN, with Löwdin's projections of the states", "program": "our DFT code", "known_error": "In our tests on 61 crystals, our DFT code and VASP agreed within 0.05 eV on a centre and 1 point on a share nine times in ten, but another choice of orbitals often changes a share by 10 to 60% of itself, and typically moves a centre by 0.1 eV, or by 0.3 for an early metal's d and 0.7 for a metal's p."}, "notes": ["Our DFT code projects the states on free atoms' orbitals, made orthogonal by Löwdin's method, and our own script averages over energy, so counts and shares are approximate.", "A shell's centre is the mean energy of the middle 80% of its filled states, over all its element's atoms, and its marks are the means around their 10% and 90% points. Its count includes its share of the bonds, so a formally empty shell has one too.", "Energies are from the Fermi level, and states are counted down to −12 eV, or −17 for Mo 4d. A shell may have gaps between its marks, so its centre is a mean and needn't be a level. Weight in a distant band can pull a mark far out, and the centre too.", "Densities of states are of both spins, and are converged to about 5%, except beside narrow peaks and in dips. Those at the Fermi level are averaged over about 0.1 eV, so beside a steep edge they take in its tail.", "The rest of the states lies in shells that aren't named, such as most elements' outer s, or in no orbital, as between the atoms. Most metals' empty p shells aren't projected on, so their neighbours' counts and shares take in part of that weight."], "caution": "The crystal's structure or ground state is in some doubt; see the notes after the results.", "structure": {"cell": {"a": 2.729, "c": 8.698}, "sites": [["Mo", "1a", 0, 0, 0], ["Ru", "1b", 0, 0, 0.5], ["Ru", "2h", "1/3", "2/3", 0.2559]], "relaxed_in": "r²SCAN", "starting_structure": "an ordered model of a disordered alloy, made by putting other elements into a structure from the Materials Project or the Crystallography Open Database and relaxing it with the learned potential PET-OMat"}, "values": {"filled_shells": {"Mo 4d": {"electrons_per_atom": 5.1, "centre_eV": -2.64, "lower_mark_eV": -5.0, "upper_mark_eV": -0.5}, "Ru 4d": {"electrons_per_atom": 7.2, "centre_eV": -3.03, "lower_mark_eV": -5.4, "upper_mark_eV": -0.8}}, "states_at_the_fermi_level_per_eV_per_atom": 0.97, "mean_states_per_eV_per_atom_in_ranges_from_the_fermi_level": {"−1.5 to 0 eV": 1.16, "−0.3 to 0 eV": 1.0, "0 to 0.3 eV": 0.86, "0 to 1.5 eV": 0.89}, "shares_at_the_fermi_level_percent": {"Ru 4d": 69, "Mo 4d": 23, "the rest": 8}, "states_at_the_fermi_level_per_eV_per_atom_of_its_element": {"Mo 4d": 0.88, "Ru 4d": 0.9}}, "ground_state": {"method": "r²SCAN", "program": "our DFT code", "energy_above_hull_meV_per_atom": 108, "magnetic_order": "none"}, "notes_on_the_results": {"notes": ["Within 1.5 eV of the Fermi level the density of states, per eV and atom and averaged over about 0.1 eV, is highest (1.60) at −1.10 eV. It stays above half of that from −2.88 to +0.68 eV. Within 1.5 eV of the Fermi level it is lowest (0.77) at +0.80 eV.", "The remaining notes are on the crystal's structure and ground state.", "The crystal lies 108 meV per atom above another structure of this formula, one from the Materials Project in space group P6_3/mmc."]}, "run_times": {"this_property": ["Our DFT code, r²SCAN single point with density of states (4 atoms, 900 k-points, 6,272-point k-mesh for the density of states): 25 s on 4 vCPUs (AMD EPYC)."]}}